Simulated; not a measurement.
{"formula": "RbP4N7", "space_group": "Pnma", "property": "electric field gradients and quadrupole couplings", "method": {"name": "r²SCAN", "program": "dft", "known_error": "In our tests on 74 crystals, 83 quadrupole couplings of various elements lay typically 10% from the measured ones, and within 25% four times in five, though small ones can be far off."}, "notes": ["The gradients are for atoms at rest. Vzz is the tensor's principal value of largest size. A coupling is the size of eQVzz/h, for the isotope's tabulated quadrupole moment Q (Stone, IAEA, INDC(NDS)-0833, 2021). A site's number counts its element's sites in the structure's order.", "The remaining notes are on the crystal's structure and ground state.", "The gap in r²SCAN is typically 20 to 30% too narrow, by our tests."], "caution": "The crystal's structure or ground state is in some doubt; see the notes after the results.", "structure": {"cell": {"a": 9.913, "b": 12.34, "c": 4.695}, "sites": [["Rb", "4c", 0.1476, 0.25, 0.2273], ["P", "8d", 0.0885, 0.6301, 0.2143], ["P", "8d", 0.1567, 0.4999, 0.7217], ["N", "4c", 0.3714, 0.25, 0.7967], ["N", "8d", 0.0601, 0.1005, 0.6802], ["N", "8d", 0.1137, 0.6059, 0.8842], ["N", "8d", 0.2004, 0.5439, 0.3863]], "relaxed_in": "r²SCAN", "starting_structure": "a calculated one from the Materials Project"}, "values": {"sites": {"Rb": {"Vzz_1e21_V_per_m2": -4.0, "asymmetry": 0.17, "isotope": "87Rb", "quadrupole_coupling_size_MHz": 12.9, "highest_NQR_line_MHz": 6.49}, "P1": {"Vzz_1e21_V_per_m2": 5.33, "asymmetry": 0.24}, "P2": {"Vzz_1e21_V_per_m2": -5.33, "asymmetry": 0.8}, "N1": {"Vzz_1e21_V_per_m2": 6.58, "asymmetry": 0.47, "Vzz_axis": "along b", "isotope": "14N", "quadrupole_coupling_size_MHz": 3.25, "highest_NQR_line_MHz": 2.82}, "N2": {"Vzz_1e21_V_per_m2": 6.13, "asymmetry": 0.3, "Vzz_axis": "at 22° to its shortest bond (to P)", "isotope": "14N", "quadrupole_coupling_size_MHz": 3.03, "highest_NQR_line_MHz": 2.5}, "N3": {"Vzz_1e21_V_per_m2": 5.99, "asymmetry": 0.41, "Vzz_axis": "at 23° to its shortest bond (to P)", "isotope": "14N", "quadrupole_coupling_size_MHz": 2.96, "highest_NQR_line_MHz": 2.52}, "N4": {"Vzz_1e21_V_per_m2": -8.91, "asymmetry": 0.12, "Vzz_axis": "at 89° to its shortest bond (to P)", "isotope": "14N", "quadrupole_coupling_size_MHz": 4.4, "highest_NQR_line_MHz": 3.43}}}, "ground_state": {"method": "r²SCAN", "program": "dft", "energy_above_hull_meV_per_atom": 0, "magnetic_order": "none"}, "notes_on_the_results": {"notes": ["By Löwdin's projections, N1's p orbital along the axis of Vzz holds 1.29 electrons, and the two across it 1.66 each on average; N2's p orbital along the axis of Vzz holds 1.30 electrons, and the two across it 1.65 each on average; N4's p orbital along the axis of Vzz holds 1.77 electrons, and the two across it 1.36 each on average. These counts move charge from anions to cations, so they compare only between sites with like neighbours, and to about 0.03 electron. In our tests such counts followed large changes of a gradient, but not always those of about 10%.", "The remaining notes are on the crystal's structure and ground state.", "Learned potentials relaxed some other structures of this formula and put them higher, and DFT didn't calculate them, so one may still be lower."]}, "run_times": {"this_property": ["r²SCAN single point with electric field gradients (48 atoms, 72 k-points): 13 s on 16 vCPUs (AMD EPYC).", "r²SCAN single point (48 atoms, 72 k-points): 25 s on 16 vCPUs (AMD EPYC).", "Together these used 10 vCPU-minutes."]}}